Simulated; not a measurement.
{"film": "amorphous InGaZnO₄ of low density (4.75 g/cm³)", "defect": "a doubly ionised oxygen vacancy", "series": "Oxygen vacancies in whole cells of amorphous In–Ga–Zn oxides, from film to film", "method": "Plane-wave PAW DFT in our DFT code, at the one k-point (¼, ¼, ¼) and at the film's own fixed lattice. r²SCAN found the structures, with the middle of a smooth cutoff at 330 eV in the searches and then at 540 eV. HSE06, DD-PBE0 and HISS are single points at those structures, at 510 eV. DD-PBE0 has 1/ε∞ = 0.337 of exact exchange, by the film's calculated ε∞, and HISS is a double range-separated hybrid. An even number of electrons was relaxed without spin, and then tested for a lower magnetic state in r²SCAN, but not in the hybrids. \"HSE06, relaxed\" has each structure converged again in HSE06. The search alone was at the k-point (½, ½, ½). A site is named by the metals about its O in the perfect film. A vacancy's site is the O's place that is left over when all O are matched to those by the least movement. The vacancy was relaxed at every O, and again with each near O halfway into it. Further starts came from a learned potential, which relaxed nine hard shakes at every O, and annealed the 16 lowest sites for 16 ps at up to 900 K. The neutral vacancy was relaxed at every O and about the lowest ionised forms, with metals drawn together, but had no anneal of its own, which may raise the level. A neutral form counts only if it keeps its electrons, though one that gives them to the conduction band may lie lower. A minimum or a hop wasn't kept if its atoms that move over 0.5 Å (16 or more, for a neutral form) form a chain across the cell, and so join their own images. A glass can relax for good when it's disturbed. So at low or limiting minima the defect was undone and the film relaxed, and any gain of over 0.05 eV was added back there, and at each minimum that is nearer to that film than to the first. That test can miss a gain, so a low site may still owe some of its depth to one. It can also find a gain that a form hadn't taken, which puts that form too high. A vacancy's O was put back in its own place and in other holes, 24 of them for the lowest sites. A minimum's chain across the cell was counted from the first film. But once the search had ended, up to two refused minima of charge +2 were tested further, if they lay over 0.05 eV under the lowest and had no chain as counted from a film that had relaxed for good. Each was kept if it stayed that low after more tests for a gain, and also after allowing for its change against plain vacancies in a cell four times as large. A gain that those tests found was also added back at any kept minimum that is nearer to its film than to every earlier one. The table's energies are r²SCAN single points at 540 eV on the search's structures. An O's lowest minimum may also be one that the search for hops came upon, and the low sites were searched hardest. The cell's lowest were relaxed again at 540 eV. A linear fit of ours, of the hybrids' energies to interatomic distances, then picked any further minima of charge +2 that a hybrid might put under the lowest, and up to three of those were converged too. One was passed over if it lay in another relaxed film, or if its own or a neighbour's undoing showed a gain in r²SCAN, or by that fit one of over half its depth in a hybrid. No value is the fit's. A formation energy has the Fermi level at the same method's conduction edge, with the atoms at rest, counts O from ½O₂ and H from ½H₂, and has Kumagai and Oba's correction for a charge's images, as the mean over the cell's converged structures at that charge. The level is the Fermi level at which the lowest forms that were found at the two charges tie, wherever they lie in the cell. It's counted from that edge, so one in the gap is negative. Lengths, charges and harmonic wavenumbers are r²SCAN's. In, Ga and Zn count as bonded to O within 2.65, 2.35 and 2.5 Å, and to H within 2.45, 2.2 and 2.25. A bond to O is broken or made if it passes that by 0.15 Å on both sides.", "film's_making": "The film is modelled by 8 cubic, periodic and stoichiometric cells of 168 atoms, with no surface and no hydrogen of their own. A learned potential cooled each from a melt, at 10 K/ps from 1,900 to 700 K, in a swollen box that it then released, which left it less dense, with wider voids. r²SCAN relaxed the cells to zero pressure, though a cube keeps a shear stress of about 1 GPa, and aged them: it put a vacancy (neutral, and +2) or a proton at each O, or a hydride beside each metal atom, relaxed, undid that and relaxed again, and kept any form that was over 0.04 eV lower with no O–O or metal–metal bond. A wider search can still find lower ones. A sputtered or ALD film isn't made so, and its structure may differ.", "known_errors": "In six cells of different compositions, r²SCAN's search for the ionised vacancy went on with more starts at every O, about 65% more hops and a longer anneal at 1,000 K, which lowered the lowest site in two, by 0.05 and 0.15 eV (2 and 10% of the long-range barrier). None of those cells was of lowered density. A minimum that is nearer to several relaxed films than to the first takes the greatest of their gains, which may be too much. At the search's own sites every method takes r²SCAN's gain, which the lowest has in about a third of the cells. Some of a site's depth in a hybrid may be a gain of the film's that r²SCAN lacks. The remaining tests were of defects at single sites in such films. Forms in five compositions were relaxed again in cells eight times as large, in r²SCAN at the lower cutoff and with no new search. Some bare vacancies then gave their electrons to the band, and fell by 0.4 to 1.5 eV (30% of r²SCAN's gap or more), so the small cell can hold forms that a film wouldn't. They were all three neutral ones whose filled level lay within 0.3 eV of the conduction edge, three of 13 from there to 0.7, and seven of nine at +1 within 0.6, but none of 13 deeper forms. With electrons kept at the defect, 39 levels moved by 0.05 eV (root mean square; 4% of that gap), and 81 formation energies by 0.06, but 20 others, in which more than five atoms move over 0.5 Å, by 0.18 (15%). At the same structures, 16 r²SCAN levels differed in VASP by 0.04 eV, and 40 formation energies by 0.07 (root mean squares; 3 and 5% of the gap). From each method's conduction edge, 29 levels lay on average 0.57 eV higher in r²SCAN than in the RPA with G₀W₀'s edge, and 0.40 higher in HSE06 (19 and 14% of G₀W₀'s gap). DD-PBE0's and HISS's differed from the RPA's by 2 and 5% of it (root mean squares), though their gaps are 17% wider.", "lab_check": "We found no measured thermodynamic level or formation energy of this defect in an amorphous film, so those and their trends with composition are unchecked. In crystalline ZnO, each method makes the vacancy deep, with no stable +1 charge, as is observed. Its filled level's depth there was 32% (1.0 eV) less than its absorption peak's energy in HSE06, which misses our bar of 0.8 eV, and 9 to 11% less in DD-PBE0 and HISS. With no bar set, 53 neutral vacancies' filled levels in amorphous InGaZnO₄ were compared with the mean optical depths of states in two sorts of transistor, which were put down to vacancies only by comparison with DFT. On average HSE06's were 17 and 31% too shallow, DD-PBE0's 36 and 13% too deep, and HISS's within 15%. HSE06's gap of amorphous InGaZnO₄ is 21% under measured ones, and DD-PBE0's and HISS's are 8 to 9% over.", "cell": {"name": "cell 2", "atoms": "In24 Ga24 Zn24 O96", "side_Å": 13.91, "film's_density_g/cm³": 4.75, "defects_per_cm³": "4e+20"}, "table_in_r²SCAN": {"columns": "the O that was taken out and its metals; after a plain relaxation, the O whose place is vacant, the furthest move of an atom in Å and the energy; and the energy of the lowest minimum that was found with the first O's place vacant. Energies are in eV, over the table's lowest.", "rows": ["72 InGaZn 72 1.1 1.68 1.67", "73 In3 73 0.9 1.14 1.14", "74 InGaZn 158 2.3 1.56 3.24", "75 Ga2Zn 79 2.6 1.03 none", "76 In3 76 1.1 2.48 2.48", "77 In4 77 0.8 1.83 1.83", "78 In3 78 1.5 2.28 2.28", "79 InZn2 79 0.9 0.99 0.83", "80 InGa2 80 0.8 1.81 1.81", "81 Ga2Zn 93 2.9 0.56 none", "82 InZn2 82 1.5 1.63 1.63", "83 InGaZn 83 1.1 1.80 1.42", "84 InGaZn 84 1.4 0.94 0.92", "85 InGaZn 85 0.8 2.23 2.23", "86 InGaZn 86 1.3 1.00 1.00", "87 In2Zn2 87 0.8 2.22 2.07", "88 InGaZn2 88 0.7 2.48 2.48", "89 In2GaZn 89 0.7 2.59 1.94", "90 GaZn2 90 1.1 1.82 0.74", "91 InGa2 91 0.8 2.27 0.21", "92 InGaZn 92 1.4 1.73 1.73", "93 Ga2Zn 93 0.8 0.56 0.27", "94 InZn3 134 1.5 1.92 2.24", "95 Ga2Zn 95 0.8 2.22 0.37", "97 In2Zn 97 1.3 1.73 1.73", "98 In2Ga 98 0.8 2.42 2.42", "99 Ga3 99 0.7 2.77 1.07", "100 InGaZn2 100 2.0 2.79 2.27", "101 InZn3 101 0.6 2.05 1.99", "102 Ga2Zn 102 1.8 2.66 2.65", "103 In2Ga 103 1.4 1.22 1.22", "104 GaZn2 104 1.1 2.08 1.91", "105 In2Ga 105 0.8 1.65 1.18", "106 In2Ga 106 1.3 1.11 1.02", "107 InZn2 107 1.1 1.42 1.42", "108 In2GaZn 108 0.8 2.59 2.59", "109 InGaZn 109 1.1 2.76 2.02", "110 In2Ga 110 0.7 1.95 1.73", "111 In2Ga 111 1.1 1.75 1.75", "112 Ga2Zn 93 2.1 0.33 none", "113 In2Zn 113 0.6 1.34 1.18", "114 In2Zn2 114 0.9 1.28 1.19", "115 InGaZn 115 0.9 1.49 1.03", "116 InGaZn2 116 0.8 2.09 1.76", "117 InGaZn 117 1.1 1.53 1.53", "118 In2Ga 118 1.4 1.09 1.00", "119 InGaZn2 119 1.0 2.32 1.85", "120 InGaZn2 120 0.6 3.38 2.10", "121 In2Zn2 121 0.8 1.35 1.34", "122 InGaZn 122 0.7 2.79 2.79", "123 In2Ga 123 2.2 1.82 1.82", "124 In2GaZn 124 1.0 2.10 2.10", "125 InGa2 125 1.7 1.17 0.34", "126 In2Zn2 126 0.9 0.90 0.57", "127 InGa2 127 1.0 1.50 1.50", "128 In2GaZn 128 0.8 2.18 2.18", "129 InGaZn 129 1.3 1.64 0.46", "130 In2Ga 130 1.1 3.09 3.07", "131 InGa2 131 0.5 3.24 3.24", "132 InGaZn 132 1.4 1.99 1.97", "133 Ga2Zn 133 1.2 3.11 1.85", "134 Zn4 134 1.2 1.13 0.51", "135 GaZn2 135 0.9 2.42 2.36", "136 In2Ga 136 0.8 2.58 2.58", "137 InGa2 137 1.2 0.77 0.77", "138 In2Zn2 138 0.6 0.87 0.87", "139 InZn3 139 1.1 1.59 1.59", "140 In2Ga 140 0.6 2.33 2.08", "141 InGa2 141 0.7 2.91 2.89", "142 In3Zn 142 0.8 1.48 1.48", "143 In2Ga 143 1.0 2.78 2.25", "144 Ga3Zn 144 0.9 2.85 2.09", "145 GaZn2 86 2.8 1.00 none", "146 In3 146 1.4 1.85 1.56", "147 InGa2 147 1.2 2.76 2.20", "148 InGaZn 148 0.9 1.48 0.00", "149 In3 149 0.8 4.09 3.95", "150 Ga2Zn 150 1.0 3.80 3.35", "151 InZn2 151 1.2 0.69 0.23", "152 InZn2 84 2.0 1.25 3.43", "153 InGaZn 153 0.8 1.84 1.37", "154 InGaZn 154 0.8 2.96 2.84", "155 In2Ga 155 0.8 2.00 1.86", "156 InGa2 156 0.8 1.29 1.29", "157 InZn2 157 1.3 1.75 1.39", "158 Ga2Zn 158 0.8 1.56 1.12", "159 InGa2 159 1.2 1.86 1.68", "160 InGa2 160 1.3 1.59 1.59", "161 GaZn3 161 0.8 2.92 2.77", "162 In2Ga 162 0.5 2.64 2.02", "163 In2Ga 163 1.4 1.57 1.24", "164 InZn2 164 1.1 1.21 1.07", "165 Ga2Zn 165 1.5 1.44 1.39", "166 In3Ga 166 0.8 2.31 2.31", "167 InGaZn 167 0.9 2.23 2.17"], "after_a_plain_relaxation": {"mean_eV": 1.91, "standard_deviation_eV": 0.74, "mean_by_metals_eV": {"InZn2": "1.28 at 7 sites", "In2Zn2": "1.32 at 5 sites", "Ga2Zn": "1.73 at 10 sites", "GaZn2": "1.83 at 4 sites", "InZn3": "1.85 at 3 sites", "InGaZn": "1.86 at 17 sites", "InGa2": "1.93 at 11 sites", "In2Ga": "2.00 at 15 sites", "In2GaZn": "2.37 at 4 sites", "In3": "2.37 at 5 sites", "InGaZn2": "2.61 at 5 sites"}}}, "O_whose_plain_relaxation_failed_or_spanned_the_cell": {"InGaZn": 1}, "cell's_gap_eV": {"r²SCAN": 1.58, "HSE06": 2.71, "DD-PBE0": 4.26, "HISS": 3.59, "HSE06, relaxed": 2.72}, "lowest_at_charge_+2": [{"site": "O 148 (InGaZn)", "its_metals_in_the_perfect_film_(and_how_many_O_each_has)": "Ga at 1.84 Å (4 O), Zn at 1.97 Å (4 O), In at 2.09 Å (5 O)", "film's_change": {"furthest_move": "Zn by 3.29 Å", "move_over_0.5_Å": "3 Zn, 12 O and 4 Ga", "bonds_broken": "1 In–O, 2 Ga–O and 5 Zn–O", "bonds_made": "2 In–O, 3 Ga–O and 6 Zn–O"}, "atoms_within_3.5_Å_xyz": "O -1.64 0.01 -0.82; In 1.23 -1.34 -0.80; Zn -1.68 0.86 1.16; Ga -0.53 0.90 -2.07; O 0.34 2.18 -1.03; O 0.74 -0.35 -2.55; O 1.05 -2.34 1.04; O -0.87 -0.12 2.64; Zn 0.35 -1.71 2.71; O 3.13 -0.52 -0.54", "formation_energy_eV": {"r²SCAN": 2.59, "HSE06": 3.05, "DD-PBE0": 4.49, "HISS": 4.18, "HSE06, relaxed": 3.1}}, {"site": "O 91 (InGa2)", "its_metals_in_the_perfect_film_(and_how_many_O_each_has)": "Ga at 1.81 Å (4 O), Ga at 1.85 Å (4 O), In at 2.39 Å (6 O)", "film's_change": {"furthest_move": "O by 1.56 Å", "move_over_0.5_Å": "5 O, 2 Ga, 1 Zn and 2 In", "bonds_broken": "2 In–O, 1 Ga–O and 3 Zn–O", "bonds_made": "2 In–O, 4 Ga–O and 1 Zn–O"}, "atoms_within_3.5_Å_xyz": "O 0.11 -0.96 1.58; O -1.69 0.01 -0.89; Ga -1.49 -1.08 0.62; Ga -0.57 -0.57 -2.29; O 1.01 -1.29 -1.86; In 0.27 0.76 2.69; O -0.89 2.19 1.69; O 2.73 1.21 0.56; O -1.98 -2.63 -0.23; Zn 1.21 -2.55 2.01; O -2.62 -0.94 2.08; O -0.74 1.04 -3.24", "formation_energy_eV": {"r²SCAN": 2.8, "HSE06": 2.94, "DD-PBE0": 4.16, "HISS": 3.63, "HSE06, relaxed": 2.99}}], "lowest_at_charge_0,_from_214_starts": [{"site": "O 157 (InZn2)", "trapped_electrons": {"of_the_highest_filled_level": "In with 3 O has 20% (and gains 0.73 e), Zn with 3 O has 12% (and gains 0.31 e), Zn with 3 O has 8% (and gains 0.17 e)", "closest_of_those_metals": "Zn–Zn at 2.63 Å, against 2.76 in the perfect film"}, "film's_change": {"furthest_move": "In by 0.70 Å", "move_over_0.5_Å": "1 In"}, "atoms_within_3.5_Å_xyz": "In 1.18 -0.35 0.60; Zn -0.86 1.40 -0.02; Zn -1.60 -1.06 0.55; O -1.10 -2.01 -1.15; O -2.34 0.64 1.10; O 1.84 -2.23 -0.09; O 2.61 1.22 0.64; O 0.28 3.08 0.04; O -1.92 2.00 -1.57; O 1.73 -0.43 2.64", "formation_energy_eV": {"r²SCAN": 2.62, "HSE06": 2.47, "DD-PBE0": 2.62, "HISS": 2.87, "HSE06, relaxed": 2.47}}, {"site": "O 97 (In2Zn)", "trapped_electrons": {"of_the_highest_filled_level": "In with 3 O has 19% (and gains 0.58 e), In with 4 O has 13% (and gains 0.48 e)", "closest_of_those_metals": "In–In at 2.78 Å, against 3.36 in the perfect film"}, "film's_change": {"furthest_move": "In by 0.39 Å"}, "atoms_within_3.5_Å_xyz": "In 0.80 1.36 0.37; In -0.98 -0.48 1.45; Zn -1.14 -0.86 -1.52; O -0.16 -2.45 0.81; O 0.45 -0.10 -2.79; O 1.07 2.39 -1.39; O -2.76 0.83 1.08; O -2.18 0.67 -2.22; O 0.10 0.13 3.21; O -0.34 2.80 1.58; O 2.84 1.25 0.90; O -2.85 -1.56 -0.63; O -0.48 -2.62 -2.24", "formation_energy_eV": {"r²SCAN": 2.84, "HSE06": 2.67, "DD-PBE0": 2.85, "HISS": 3.13, "HSE06, relaxed": 2.66}}], "level_(+2/0)_from_the_conduction_edge_eV": {"r²SCAN": 0.01, "HSE06": -0.23, "DD-PBE0": -0.77, "HISS": -0.38, "HSE06, relaxed": -0.26}, "methods_agree_on_its_sign": false, "notes": ["The defect was undone at 62 minima of charge +2, and gains of up to 0.55 eV were added back at 26 of all 553."], "run_times": ["rough r²SCAN relaxations of a search, in our DFT code, 112 runs (167 atoms): 314 to 2,258 s each on 4 vCPUs (AMD EPYC, Intel Xeon).", "relaxations with a learned potential, and not DFT, 2 runs (167 atoms): 73 to 84 s each on one shared H100.", "anneals by molecular dynamics, and relaxations with a learned potential, and not DFT, 2 runs (167 atoms): 129 to 195 s each on one shared H100.", "r²SCAN single points at the search's sites, with the search for lower states, in our DFT code, 7 runs (167 atoms): 1,478 to 11,074 s each on 8 vCPUs (AMD EPYC, Intel Xeon).", "r²SCAN relaxation and single point, in our DFT code, 6 runs (167 atoms): 213 to 755 s each on 8 vCPUs (AMD EPYC, Intel Xeon).", "single points in HSE06, DD-PBE0, HISS, with the search for lower states, in our DFT code, 19 runs (167 atoms): 42 to 58 s each on one H100.", "HSE06 relaxation and single point, in our DFT code, 6 runs (167 atoms): 25 to 31 s each on one H100.", "r²SCAN relaxation and single point, in our DFT code (168 atoms): 16 s on one H200.", "single points in HSE06, DD-PBE0, HISS, with the search for lower states, in our DFT code (168 atoms): 40 s on one H200.", "HSE06 relaxation and single point, in our DFT code (168 atoms): 22 s on one H200.", "rough r²SCAN relaxations of a search, in our DFT code (168 atoms): 14 s on one H200.", "single points in r²SCAN, HSE06, DD-PBE0, HISS, with the search for lower states, in our DFT code (168 atoms): 138 s on one H200.", "single points in HSE06, with the search for lower states, in our DFT code (168 atoms): 42 s on one H200.", "the whole cell's rough r²SCAN force constants, by finite differences, in our DFT code, 12 runs (167 atoms): 9,082 to 22,785 s each on 4 vCPUs (AMD EPYC, Intel Xeon).", "r²SCAN saddle search and single point, in our DFT code, 13 runs (167 atoms): 260 to 851 s each on 8 vCPUs (AMD EPYC, Intel Xeon).", "HSE06 saddle search and single point, in our DFT code, 13 runs (167 atoms): 31 to 82 s each on one H100.", "the whole cell's rough r²SCAN force constants, by finite differences, in our DFT code, 5 runs (167 atoms): 148 to 170 s each on one H100.", "the molecule O₂ in each method, in our DFT code (2 atoms): 75 s on one H200."]}